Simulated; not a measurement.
{"subject": "Diffusion of one Sn adatom at an A step (with a square microfacet) of Ti(0001)", "series": ["Adatoms at an A step (with a square microfacet) of Ti(0001), in which the adatom changes", "Sn adatoms at an A step (with a square microfacet) of metals' close-packed faces, in which the substrate's metal changes"], "substrate": "The cell has Ti₁₀₈ and one adatom, in 8.70 × 20.62 Å at 90°, and is 25.1 Å high. It was cut from the hcp crystal (a = 2.901 Å in PBEsol, and r²SCAN+rVV10's c/a of 1.580), with close-packed rows along x, and its lowest 54 atoms are held. The slab is the vicinal (1 0 -1 8) face, whose straight steps have no kinks and lie only four or five rows apart. In PBEsol the slab's moments of over 0.3 μB are of both signs. The clean slab was relaxed in each semilocal method, also from one random shake, which found nothing lower by over 0.02 eV. No other reconstruction was tried, whatever the real face does.", "method": {"PBEsol": "Plane-wave PAW in the DFT code, with a cutoff of 420 eV (the middle of a smooth one), 4 × 2 k-points shifted off Γ, Gaussian smearing of 0.15 eV extrapolated to zero, and a dipole correction. Spin is collinear, with a free moment. Each site and saddle is converged to 0.03 eV/Å on DFT's own forces, and each saddle's DFT curvature along its path is negative or nearly zero, unless a doubt says otherwise. Forces had an SCF tolerance of 1e-6 eV an atom, which is looser than the default. Each energy had the default, and the program's search for lower electronic states. In a magnetic slab that search keeps the order of the slab's moments.", "r²SCAN+rVV10": "Converged in the same way at its own lattice constant (+0.9%), with a cutoff of 450 eV. Its points began at PBEsol's, and it had no search of its own for other sites or paths.", "RPBE": "Converged in the same way at its own lattice constant (+2.3%), with a cutoff of 420 eV. Its points began at PBEsol's, and it had no search of its own for other sites or paths.", "search": "The learned potential PET-MAD-S v1.6.0, corrected to this case's 38 PBEsol points, proposed the structures. From 20 unlike places it found 4 sites and traced 2 paths between sites, and 2 exchanges with one surface atom, of which DFT followed the lowest if it came within about 0.6 eV of the hops. Every energy here is DFT's, but which sites a saddle joins, and the stability of each point in other directions, rest on that corrected potential.", "left_out": "The energies have no zero-point or thermal part, and no spin–orbit coupling. The cell is neutral, and the surface has no defects but those named."}, "known_errors": ["Against 5 measured barriers along steps, r²SCAN+rVV10's median error is 35% (0.27 eV), and against 10 measured Ehrlich–Schwoebel barriers it is 0.15 eV (120% of their mean size), with 0.68 eV the worst. PBEsol's are 39% and 136%, and RPBE's 30% and 98%. Always guessing the median measured value would err by 18% and 0.05 eV (44%), so both miss our marks. It was noticed afterwards that one measured descent probably counts from a trap at the step's brink. Counted so, r²SCAN+rVV10's median error falls to 0.10 eV (85%), which still misses. Real steps have kinks, at which descent can be easier. On flat faces, mostly of metals, r²SCAN+rVV10's barriers have a median error of 26% against 87 measurements, which misses our mark of 20%.", "Against 26 measured adsorption energies of metal atoms, nearly all on metals, r²SCAN+rVV10's median error is 26% (0.53 eV; always guessing the measured median gives 15%), and it binds too strongly in 21. That misses our mark of 10%.", "A harder search from other starts, begun on another potential, was made for 7 random cases of this sort (1 slower one had not ended, and may do worse). It changed none of 27 barriers by over 0.03 eV, and 1 more had a value in only one of the searches. Rearranged structures are only met by chance, and it met one over 0.1 eV below the usual search's lowest in none of those cases.", "In 4 random cases at steps, one more layer with a finer k-mesh and more vacuum changed barriers by a mean of 0.02 eV (4% of their mean size) and at most 0.05 eV, and adsorption energies by a mean of 0.01 eV (1% or less of their mean size) and at most 0.01 eV. It changed one case's Ehrlich–Schwoebel barriers by more, from +0.09 to -0.06 eV by a hop, and from -0.07 to -0.16 by exchange. Wider terraces weren't tried. "], "meanings": "An adsorption energy is from the clean slab and the free atom, and is negative where the atom binds. The terrace's hop runs along the step, between the first and second rows behind the edge's own. A barrier for descending counts from the lowest site at the brink, or from the terrace's if the brink has none. An Ehrlich–Schwoebel barrier is the descent's saddle less that of the terrace's hop. In an exchange the adatom takes the place of an atom of the edge, and pushes it out to the step's foot. Exchange on the terrace and along the foot isn't covered, though on some (100) faces it is the terrace's easier move.", "energies_eV": {"barrier for hopping along the step's foot": {"PBEsol": 0.219, "r²SCAN+rVV10": 0.244, "RPBE": 0.197}, "barrier for descending by a hop": {"PBEsol": 1.089, "r²SCAN+rVV10": 1.084, "RPBE": 1.03}, "barrier for descending by exchange": {"PBEsol": 0.158, "r²SCAN+rVV10": 0.177, "RPBE": 0.296}, "adsorption energy at the step's foot": {"PBEsol": -5.181, "r²SCAN+rVV10": -5.097, "RPBE": -4.269}}, "not_found": ["PBEsol has no barrier for hopping on the terrace, as its search found no stable site or no path for that."], "agreement_between_methods": ["The barrier for hopping along the step's foot spans 0.047 eV among these 3 methods, or 21% of their mean size.", "The adsorption energy at the step's foot spans 0.912 eV among these 3 methods, or 19% of their mean size.", "Of descent by a hop and descent by exchange, descent by exchange is lower in PBEsol, r²SCAN+rVV10 and RPBE.", "They agree on the sign of each energy that more than one of them gives."], "rates_per_second": {"about": "At 25, 100, 250 and 400 °C, for crossing one copy of that saddle from the site that its barrier counts from, by transition-state theory with no tunnelling or recrossing. Every method takes PBEsol's prefactors, which treat the adatom alone, on a held slab, as a quantum harmonic oscillator. The prefactors haven't been checked against measurements, and an error of 0.1 eV in a barrier changes a rate 49-fold at 25 °C and 5.6-fold at 400 °C.", "hopping along the step's foot": {"prefactor": "1.7e12, 1.7e12, 1.7e12, 1.7e12 (from vibrations of 1.8, 2.8 and 3.6 THz at the site, and 3.0 and 3.5 THz across the saddle)", "PBEsol": "3.4e8, 1.9e9, 1.3e10, 3.9e10", "r²SCAN+rVV10": "1.3e8, 8.6e8, 7.5e9, 2.5e10", "RPBE": "7.9e8, 3.7e9, 2.1e10, 5.7e10", "fastest_over_slowest": "6.2, 4.3, 2.8, 2.2"}, "descending by a hop": {"prefactor": "3.7e12, 3.7e12, 3.7e12, 3.7e12 (from vibrations of 1.3, 1.7 and 4.2 THz at the site, and 0.6 and 4.1 THz across the saddle)", "PBEsol": "1.5e-6, 7.3e-3, 1.2e2, 2.6e4", "r²SCAN+rVV10": "1.8e-6, 8.5e-3, 1.3e2, 2.9e4", "RPBE": "1.5e-5, 4.6e-2, 4.5e2, 7.2e4", "fastest_over_slowest": "9.9, 6.3, 3.7, 2.8"}, "descending by exchange": {"prefactor": "1.7e12, 1.7e12, 1.7e12, 1.7e12 (assumed to be that for hopping along the step's foot, so these rates may be tenfold off or more)", "note": "The barrier is under 3 kT from 400 °C in PBEsol. The motion is then no longer by separate hops, and the rate is only a scale.", "PBEsol": "3.6e9, 1.2e10, 5.1e10, 1.1e11", "r²SCAN+rVV10": "1.7e9, 6.9e9, 3.3e10, 8.0e10", "RPBE": "1.7e7, 1.7e8, 2.4e9, 1.0e10", "fastest_over_slowest": "2.2e2, 73, 21, 11"}}, "sites_and_saddles_in_PBEsol": {"site at the brink": {"nearest_neighbours_A": "1 Ti at 2.64, 2 Ti at 2.92", "distance_beyond_the_edge's_row_A": -1.5, "height_over_the_edge's_row_A": 2.21, "most_displaced_atom_of_the_slab": "Ti, by 0.36 Å", "adatom's_Hirshfeld_moment_muB_along_the_top_layer's": 0.0, "change_in_the_work_function_eV": 0.13, "atoms_around_the_adatom_A": "Sn 0.00 0.00 0.00; Ti 0.00 -0.33 -2.62; Ti -1.38 1.91 -1.72; Ti 1.38 1.91 -1.72; Ti -2.79 -0.42 -2.13; Ti 2.79 -0.42 -2.13"}, "saddle of the descent by a hop": {"nearest_neighbours_A": "1 Ti at 2.59", "distance_beyond_the_edge's_row_A": 1.08, "height_over_the_edge's_row_A": 1.7, "most_displaced_atom_of_the_slab": "Ti, by 0.57 Å", "adatom's_Hirshfeld_moment_muB_along_the_top_layer's": 0.0, "change_in_the_work_function_eV": 0.16, "adatom's_rough_share_of_the_motion_along_the_path": 0.91, "atoms_around_the_adatom_A": "Sn 0.00 0.00 0.00; Ti 0.00 -0.89 -2.43; Ti 2.73 -0.53 -1.80; Ti -2.73 -0.53 -1.80; Ti 0.00 1.64 -3.39; Ti 1.60 -2.98 -2.27; Ti -1.60 -2.98 -2.27"}, "saddle of the descent by exchange": {"nearest_neighbours_A": "1 Ti at 2.74, 1 Ti at 2.78, 1 Ti at 2.87, 1 Ti at 3.02", "distance_beyond_the_edge's_row_A": -0.92, "height_over_the_edge's_row_A": 1.93, "most_displaced_atom_of_the_slab": "Ti, by 0.74 Å", "adatom's_Hirshfeld_moment_muB_along_the_top_layer's": 0.0, "change_in_the_work_function_eV": 0.16, "adatom's_rough_share_of_the_motion_along_the_path": 0.37, "atoms_around_the_adatom_A": "Sn 0.00 0.00 0.00; Ti -0.78 1.98 -1.72; Ti 1.09 -1.06 -2.33; Ti -1.73 -0.88 -2.11; Ti 2.25 1.27 -1.56; Ti -3.44 1.23 -1.60; Ti 0.85 1.12 -3.87"}, "site at the step's foot": {"nearest_neighbours_A": "1 Ti at 2.80, 2 Ti at 2.89, 2 Ti at 3.00", "distance_beyond_the_edge's_row_A": 2.79, "height_over_the_edge's_row_A": 0.14, "most_displaced_atom_of_the_slab": "Ti, by 0.15 Å", "adatom's_Hirshfeld_moment_muB_along_the_top_layer's": -0.01, "change_in_the_work_function_eV": 0.11, "atoms_around_the_adatom_A": "Sn 0.00 0.00 0.00; Ti 0.00 2.00 -1.96; Ti 1.42 -0.51 -2.46; Ti -1.42 -0.51 -2.46; Ti -1.40 -2.55 -0.75; Ti 1.40 -2.55 -0.75; Ti 2.89 1.96 -1.82; Ti -2.89 1.96 -1.82"}, "saddle along the step's foot": {"nearest_neighbours_A": "1 Ti at 2.78, 1 Ti at 2.85, 2 Ti at 2.95", "distance_beyond_the_edge's_row_A": 2.94, "height_over_the_edge's_row_A": 0.09, "most_displaced_atom_of_the_slab": "Ti, by 0.25 Å", "adatom's_Hirshfeld_moment_muB_along_the_top_layer's": 0.01, "change_in_the_work_function_eV": 0.12, "adatom's_rough_share_of_the_motion_along_the_path": 0.82, "atoms_around_the_adatom_A": "Sn 0.00 0.00 0.00; Ti 0.01 -0.80 -2.67; Ti 0.01 -2.73 -0.81; Ti -1.39 1.83 -1.85; Ti 1.40 1.83 -1.85; Ti -2.82 -0.64 -2.36; Ti 2.84 -0.65 -2.36; Ti -2.85 -2.80 -0.68; Ti 2.87 -2.80 -0.69"}}, "clean_surface": {"work_function_eV": {"PBEsol": 4.03, "r²SCAN+rVV10": 3.87, "RPBE": 3.72}, "largest_Hirshfeld_moment_of_an_atom_muB": {"PBEsol": 0.54, "r²SCAN+rVV10": 1.8, "RPBE": 1.23}}, "free_atom": {"moment_muB": {"PBEsol": 2.0, "r²SCAN+rVV10": 2.0, "RPBE": 2.0}, "has_fractional_occupations_in": ["PBEsol"]}, "run_times": ["r²SCAN+rVV10 relaxation of a bulk metal in the DFT code (2 atoms): 12 s on 8 vCPUs (AMD EPYC).", "r²SCAN+rVV10 relaxation of a clean slab (108 atoms): 258 s on one H100.", "PBEsol relaxation of a bulk metal in the DFT code (2 atoms): 9 s on 8 vCPUs (AMD EPYC).", "PBEsol relaxation of a clean slab (108 atoms): 36 s on one H100.", "PBEsol relaxation of a clean slab (108 atoms): 3,318 s on 16 vCPUs (Intel Xeon 6975P-C).", "search for sites and paths on the learned potential PET-MAD-S v1.6.0 (109 atoms): 607 s on 8 vCPUs (AMD EPYC).", "PBEsol single points that steer the search in the DFT code, 13 runs (109 atoms): 29 to 83 s each on one H100.", "search for sites and paths on the learned potential PET-MAD-S v1.6.0, corrected to the DFT points so far, 3 runs (109 atoms): 180 to 597 s each on 8 vCPUs (AMD EPYC, Intel Xeon).", "PBEsol points that settle a minimum, and its search for lower states, in the DFT code, 2 runs (109 atoms): 76 to 82 s each on one H100.", "PBEsol points that settle a saddle, and its search for lower states, in the DFT code, 3 runs (109 atoms): 86 to 135 s each on one H100.", "PBEsol single point of a clean slab, with the search for lower states, in the DFT code (108 atoms): 70 s on one H100.", "PBEsol states of a free atom in the DFT code (1 atoms): 70 s on 8 vCPUs (AMD EPYC).", "PBEsol single points for the adatom's vibrations in the DFT code, 4 runs (109 atoms): 58 to 106 s each on one H100.", "r²SCAN+rVV10 single point of a clean slab, with the search for lower states, in the DFT code (108 atoms): 91 s on one H100.", "r²SCAN+rVV10 states of a free atom in the DFT code (1 atoms): 148 s on 8 vCPUs (AMD EPYC).", "r²SCAN+rVV10 points that settle a minimum, and its search for lower states, in the DFT code, 2 runs (109 atoms): 97 to 112 s each on one H100.", "r²SCAN+rVV10 points that settle a saddle, and its search for lower states, in the DFT code, 3 runs (109 atoms): 114 to 128 s each on one H100.", "RPBE relaxation of a bulk metal in the DFT code (2 atoms): 9 s on 8 vCPUs (AMD EPYC).", "RPBE relaxation of a clean slab, 2 runs (108 atoms): 24 to 63 s each on one H100.", "RPBE single point of a clean slab, with the search for lower states, in the DFT code (108 atoms): 40 s on one H100.", "RPBE states of a free atom in the DFT code (1 atoms): 39 s on 8 vCPUs (AMD EPYC).", "RPBE points that settle a minimum, and its search for lower states, in the DFT code, 2 runs (109 atoms): 58 to 70 s each on one H100.", "RPBE points that settle a saddle, and its search for lower states, in the DFT code, 3 runs (109 atoms): 81 to 106 s each on one H100."]}